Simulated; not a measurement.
{"formula": "CuMgScSe3", "space_group": "P2_1/m", "property": "spin–orbit splittings at the band edges", "method": {"name": "r²SCAN with spin–orbit coupling", "program": "dft", "known_error": "In our tests on 11 semiconductors with no atom heavier than tellurium, r²SCAN's split-off energies were typically 5% under the measured ones (in Carrier and Wei, arXiv:cond-mat/0403409), while its gaps are usually too narrow, and its spin splittings have had only one test against measurement (Sakano et al., arXiv:1205.3005)."}, "notes": ["The bands, and so the gap, were made self-consistent with spin–orbit coupling, with no atom moved.", "The crystal has an inversion, which with time reversal keeps every level twofold, so no band's spins are split.", "Coordinates of k are in the reciprocal axes of the conventional cell.", "The remaining notes are on the crystal's structure and ground state.", "r²SCAN puts Cu's and Ag's filled d levels too high, so such a compound's gap is typically 0.6 to 1.1 eV too narrow, and can close."], "values": {"r²SCAN_gap_without_the_coupling_eV": 0.71, "r²SCAN_gap_with_the_coupling_eV": 0.7, "valence_top_at": "Γ", "conduction_bottom_at": "zone-boundary point k = (0, 0, 0.5)", "valence_spin_splitting_meV": 0, "valence_spin_splitting_coefficient_α_eV_Å": 0, "conduction_spin_splitting_meV": 0, "conduction_spin_splitting_coefficient_α_eV_Å": 0}, "structure": {"cell": {"a": 7.429, "b": 3.751, "c": 8.994, "beta": 102.03}, "sites": [["Cu", "2e", 0.0839, 0.25, 0.0802], ["Mg", "2e", 0.2103, 0.25, 0.7779], ["Sc", "2e", 0.6796, 0.25, 0.6749], ["Se", "2e", 0.0693, 0.25, 0.3443], ["Se", "2e", 0.5909, 0.25, 0.3542], ["Se", "2e", 0.7295, 0.25, 0.9814]], "relaxed_in": "r²SCAN", "starting_structure": "a calculated one from the Open Quantum Materials Database"}, "ground_state": {"method": "r²SCAN", "program": "dft", "energy_above_hull_meV_per_atom": 79, "magnetic_order": "none"}, "notes_on_the_results": {"notes": ["Without the coupling, neither edge is a threefold level that lies clear of the other bands, so no split-off energy is given."]}, "run_times": {"this_property": ["r²SCAN+SOC single point with band energies (12 atoms, 60 k-points, with a search for the band edges over many further k-points): 20 s on 16 vCPUs (AMD EPYC)."]}}